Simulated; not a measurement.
{"formula": "Bi2MgPtO6", "space_group": "P2_1/c", "property": "Seebeck coefficient against doping and temperature", "of": {"carriers": "electrons"}, "method": {"name": "Boltzmann equation at a constant relaxation time, on HSE06's bands with spin–orbit coupling, as our own script fitted them to its levels and r²SCAN's", "program": "The DFT code and BoltzTraP2 26.3.1", "known_error": "In our only tests with gaps over 1 eV in r²SCAN, on three oxides and TiCoSb, whose gaps reach 2.2 eV, it fell short of all 14 measured coefficients, typically by a third."}, "notes": ["BoltzTraP2 interpolated the bands from 330 k-points that symmetry leaves distinct, and misses further points near the edges by about 1 meV.", "Each mass is that of one parabolic band with as many electrons and the same conductivity or Seebeck coefficient.", "The values without an axis are for grains of all orientations side by side. In so low a symmetry the axes are the conductivity's principal ones, which are found anew at each doping and temperature.", "While one sign of carrier conducts, the coefficient depends on how the relaxation time changes with energy, and not on its length. The second set of values has scattering in proportion to the density of states, which in doped crystals missed measurements by more, nearly always falling short, and sometimes had the wrong sign.", "The highest power factor is sought among the dopings of 10¹⁷ to 10²¹ per cm³ that give the coefficient the carriers' own sign, and leave the Fermi level within 0.5 eV of the gap.", "Doping only moves the Fermi level in the static crystal's bands, which is crude at 10²¹ per cm³. Phonon drag and polarons are left out, and whether the crystal can be so doped or so heated isn't calculated.", "The remaining notes are on the crystal's structure and ground state.", "In our tests on compounds of Rh, Ir, Pd, Pt or Au with oxygen or a halogen, the gap in r²SCAN was typically 30 to 50% narrower than HSE06's, which may itself be too wide.", "With spin–orbit coupling a gap in r²SCAN is usually too narrow, so it needn't be nearer the real one than the gap without."], "structure": {"cell": {"a": 5.541, "b": 5.76, "c": 9.509, "beta": 123.99}, "sites": [["Bi", "4e", 0.2332, 0.0658, 0.7281], ["Mg", "2a", 0, 0, 0], ["Pt", "2d", 0.5, 0, 0.5], ["O", "4e", 0.1632, 0.0387, 0.2563], ["O", "4e", 0.2076, 0.6806, 0.0215], ["O", "4e", 0.3447, 0.2259, 0.0615]], "relaxed_in": "r²SCAN", "starting_structure": "a calculated one from the Alexandria database"}, "values": {"net_doping_per_cm3": [1e+18, 1e+19, 1e+20, 1e+21], "seebeck_coefficient_microvolt_per_K": {"300 K": [-536, -341, -166, -55], "600 K": [-645, -447, -256, -101], "900 K": [-702, -504, -309, -132]}, "seebeck_coefficient_with_scattering_by_density_of_states_microvolt_per_K": {"300 K": [-458, -266, -107, -12], "600 K": [-568, -371, -185, -44], "900 K": [-629, -431, -238, -75]}, "seebeck_coefficient_by_axis_microvolt_per_K": {"best conducting": {"300 K": [-531, -336, -161, -56], "600 K": [-640, -443, -253, -105], "900 K": [-702, -504, -310, -138]}, "second": {"300 K": [-534, -339, -165, -51], "600 K": [-642, -444, -253, -93], "900 K": [-696, -498, -302, -123]}, "third": {"300 K": [-550, -354, -176, -59], "600 K": [-657, -459, -267, -103], "900 K": [-710, -512, -316, -132]}}, "conductivity_over_relaxation_time_1e18_per_ohm_m_s": {"300 K": [0.037, 0.37, 3.6, 31], "600 K": [0.034, 0.34, 3.3, 29], "900 K": [0.03, 0.3, 3.0, 26]}, "conductivity_over_relaxation_time_by_axis_1e18_per_ohm_m_s": {"best conducting": {"300 K": [0.048, 0.48, 4.5, 37], "600 K": [0.042, 0.42, 4.1, 35], "900 K": [0.037, 0.37, 3.7, 32]}, "second": {"300 K": [0.037, 0.36, 3.5, 30], "600 K": [0.033, 0.33, 3.2, 27], "900 K": [0.029, 0.29, 2.8, 24]}, "third": {"300 K": [0.026, 0.26, 2.6, 26], "600 K": [0.026, 0.26, 2.6, 24], "900 K": [0.024, 0.24, 2.4, 22]}}, "fermi_level_above_the_conduction_band_bottom_eV": {"300 K": [-0.09, -0.03, 0.05, 0.22], "600 K": [-0.25, -0.13, 0.0, 0.2], "900 K": [-0.43, -0.25, -0.07, 0.17]}, "conductivity_mass_in_electron_masses": {"300 K": [0.76, 0.77, 0.79, 0.91], "600 K": [0.83, 0.84, 0.85, 0.98], "900 K": [0.93, 0.93, 0.95, 1.1]}, "seebeck_mass_in_electron_masses": {"300 K": [1.4, 1.4, 1.5, 1.9], "600 K": [1.6, 1.6, 1.7, 1.8], "900 K": [1.7, 1.7, 1.7, 1.7]}, "highest_power_factor_over_relaxation_time_1e10_W_per_m_K2_s": {"300 K": 11, "600 K": 31, "900 K": 47}, "doping_at_that_power_factor_per_cm3": {"300 K": 3e+20, "600 K": 6e+20, "900 K": 7e+20}, "seebeck_coefficient_at_that_power_factor_microvolt_per_K": {"300 K": -112, "600 K": -134, "900 K": -162}, "gap_of_these_bands_eV": 2.6}, "ground_state": {"method": "r²SCAN", "program": "dft", "energy_above_hull_meV_per_atom": 20, "magnetic_order": "none"}, "notes_on_the_results": {"notes": ["The bands are r²SCAN's, corrected by a fit to HSE06's own levels at 38 k-points. Near the edges the fit misses a point that is left out of it by about 6 meV, on average.", "The bands have a gap of 2.60 eV, against a gap of 1.70 eV in r²SCAN with spin–orbit coupling.", "Within 0.3 eV of their bottom, the conduction bands have minima at Γ (one valley), at the zone-boundary point k = (0.5, 0.5, −0.5) (one valley, 0.01 eV higher), at the zone-boundary point k = (0.5, 0.5, −0.5) (one valley, 0.06 eV higher) and at the zone-boundary point k = (0.5, 0, 0) (one valley, 0.24 eV higher). Here k is in the reciprocal axes of the conventional cell. Valleys with a barrier of under 15 meV between them count as one."]}, "run_times": {"this_property": ["r²SCAN+SOC single point with band energies, 8 runs (20 atoms, 36 k-points): from 10 s (bands at 8 k-points) to 80 s (bands at 79 k-points) on 16 vCPUs, summing to 5.4 min.", "Gaussian-process model of a hybrid's correction to the bands, 3 runs: 1 to 2 s each on 4 vCPUs (AMD EPYC), summing to 5 s.", "HSE06+SOC single point with band energies, 4 runs (20 atoms, 18 k-points, light settings): from 1.8 min (bands at 9 k-points) to 3.0 min (bands at 6 k-points) on 32 vCPUs (Intel Xeon), summing to 8.7 min.", "BoltzTraP2, band interpolation and Boltzmann transport (20 atoms, 10 bands, 330 irreducible k-points): 5 s on 4 vCPUs (AMD EPYC).", "BoltzTraP2, band interpolation and search for valleys (20 atoms, 10 bands, 330 irreducible k-points): 4 s on 4 vCPUs (AMD EPYC).", "Together these used 6.1 vCPU-hours."]}}